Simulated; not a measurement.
{"formula": "Tb2Ni2Zn", "space_group": "Immm", "property": "plasma frequency and Fermi velocity", "method": {"name": "r²SCAN", "program": "Our DFT code and BoltzTraP2 26.3.1", "known_error": "In our tests on 28 metals, its plasma frequencies missed the measured ones by 13% in the median and were mostly too high, most of all in the magnets Fe and FeSn, at 1.7 and 2.6 times the measured."}, "notes": ["BoltzTraP2 interpolated the bands from 356 irreducible k-points. The sums over the Fermi surface are at 300 K, without spin–orbit coupling. The plasma frequency is Drude's, unscreened. All electrons are taken to have one mean free path λ, which isn't calculated. Correlations that make electrons heavier are left out.", "The remaining notes are on the crystal's structure and ground state.", "Tb is calculated as trivalent, with its 4f electrons held in the core, so their moment and levels are left out. Its PAW file is pslibrary's, regenerated with an added f projector that was set by agreement with VASP."], "caution": "The crystal's structure or ground state is in some doubt; see the notes after the results.", "structure": {"cell": {"a": 4.225, "b": 5.325, "c": 8.07}, "sites": [["Tb", "4i", 0, 0, 0.298], ["Ni", "4g", 0, 0.2677, 0], ["Zn", "2b", 0, 0.5, 0.5]], "relaxed_in": "r²SCAN", "starting_structure": "a calculated one from the Materials Project"}, "values": {"plasma_frequency_eV": 3.85, "rms_fermi_velocity_1e5_m_per_s": 4.31, "resistivity_times_mean_free_path_1e-16_ohm_m2": 15.3, "lowest_plasma_frequency_eV": 2.94, "highest_plasma_frequency_eV": 5.12, "resistivity_times_mean_free_path_along_best_axis_1e-16_ohm_m2": 9.66, "resistivity_times_mean_free_path_along_worst_axis_1e-16_ohm_m2": 22.0}, "ground_state": {"method": "r²SCAN", "program": "our DFT code", "energy_above_hull_meV_per_atom": 0, "magnetic_order_without_4f_moments": "none"}, "notes_on_the_results": {"notes": ["The plasma frequency is 5.12 eV along a, 3.10 along c and 2.94 along b, with a root mean square of 3.85. On their own k-mesh, these sums have 0.56 states per eV and atom at the Fermi level.", "The resistivity times λ is 9.66 × 10⁻¹⁶ Ω m² along a, 21.5 along c and 22.0 along b, with a harmonic mean of 15.3.", "The remaining notes are on the crystal's structure and ground state.", "Learned potentials relaxed some other structures of this formula and put them higher, and DFT didn't calculate them, so one may still be lower."]}, "run_times": {"this_property": ["Our DFT code, r²SCAN single point with band energies, 3 runs (5 atoms, 576 k-points): from 15 s (bands at 152 k-points) to 22 s (bands at 320 k-points) on 4 vCPUs (AMD EPYC), summing to 59 s.", "BoltzTraP2, band interpolation and Boltzmann transport, 2 runs (5 atoms, 4 bands): 4 s (152 irreducible k-points) and 4 s (356 irreducible k-points) on 4 vCPUs (AMD EPYC).", "Together these used 4.5 vCPU-minutes."]}}